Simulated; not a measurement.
{"formula": "K2CrO4", "space_group": "Pnma", "property": "a calculation that gave no result", "of": "relaxed structure and ground state", "method": {"name": "r²SCAN", "program": "ABINIT 10.8.3", "in_general": "The crystal is relaxed with density functional theory in ABINIT, a plane-wave PAW code, using r²SCAN, a meta-GGA functional, with spin. DFT starts from a learned potential's guess (PET-MAD or PET-OMat) where that lies near the starting structure, and from the starting structure too where the guess goes far. A few collinear magnetic orders are tried wherever a moment survives, and the relaxation keeps the starting symmetry unless such an order lowers it. All this is at 0 K, for perfectly ordered crystals, without zero-point energy, spin–orbit coupling, a Hubbard U or long-range dispersion forces. ABINIT's PAW files are the JTH set, which was made with PBE. In our tests ABINIT's formation energies differed from those of another code, our DFT code, by 7 meV per atom in the median, but by 40 to 70 in some oxides, oxysalts, nitrides and fluorides."}, "notes": ["Its times may leave out other runs that it had begun."], "structure": {"relaxed_in": null, "starting_structure": "a measured one from the Crystallography Open Database", "before_relaxation": {"space_group": "Pnma", "cell": {"a": 7.663, "b": 5.922, "c": 10.388}, "sites": [["K", "4c", 0.0111, 0.25, 0.1998], ["K", "4c", 0.3346, 0.25, 0.9145], ["Cr", "4c", 0.271, 0.25, 0.5794], ["O", "4c", 0.1976, 0.25, 0.43], ["O", "4c", 0.4845, 0.25, 0.58], ["O", "8d", 0.1978, 0.0233, 0.6529]]}}, "notes_on_the_results": {"notes": ["It stopped with an error."]}, "run_times": {"this_calculation": ["The learned potential PET-OMat, first guess at the structure, which DFT may not use (28 atoms): 11 s on 4 vCPUs (AMD EPYC).", "ABINIT, r²SCAN single point, 2 runs (28 atoms): 10 min (12 k-points, spin-polarised, light settings) and 16 min (54 k-points) on 16 vCPUs (Intel Xeon).", "The learned potential PET-OMat, finite-difference Hessian to precondition DFT's relaxation (28 atoms): 13 s on 4 vCPUs (AMD EPYC).", "ABINIT, r²SCAN relaxation (28 atoms, 12 k-points, 3 steps): 30 min on 16 vCPUs (Intel Xeon).", "ABINIT, r²SCAN single point with band energies, unfinished, 2 runs (28 atoms): 11 min (24 k-points) and 16 min (54 k-points) on 16 vCPUs (Intel Xeon).", "Together these used 22 vCPU-hours."]}}